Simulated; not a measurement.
{"formula": "RbBH4", "space_group": "F-43m", "property": "the elastic constants, and the bulk, shear and Young's moduli", "method": {"name": "small strains, starting from the crystal as relaxed in r²SCAN", "program": "our DFT code", "run_in": "r²SCAN", "as_run": ["Our DFT code strained the relaxed crystal, in r²SCAN."], "in_general": "The cell is strained slightly along each independent direction, its atoms are relaxed, and the elastic constants are read from the stresses, in the ground state's own method and magnetic order. The moduli are Hill's means for a dense polycrystal at 0 K. They say how a perfect crystal gives at first, and nothing of when it yields or breaks. Our DFT code, VASP or ABINIT gives the forces and stresses, and our own scripts fit the constants to them. Outside our DFT code they also relax the atoms, and they correct VASP's stress for its cutoff.", "caveats": ["At room temperature it is cubic, with its BH₄ ions oriented at random. This is an ordered cubic model, in which they all have the same orientation."]}, "notes": ["Our DFT code strained the relaxed crystal, in r²SCAN."], "values": {"bulk_modulus_in_GPa": 14, "shear_modulus_in_GPa": 9, "Young's_modulus_in_GPa": 22}, "structure": {"cell": {"a": 6.932}, "sites": [["Rb", "4a", 0, 0, 0], ["B", "4b", 0.5, 0.5, 0.5], ["H", "16e", 0.398, 0.398, 0.398]], "relaxed_in": "r²SCAN", "starting_structure": "a calculated one from the Materials Project"}, "notes_on_the_results": {"notes": ["Elastic constants in GPa (atoms relaxed under strains of about 1%): C₁₁ = 35.0, C₁₂ = 4.1, C₄₄ = 5.9.", "A polycrystal, by Hill's mean: bulk modulus 14.4 GPa, shear modulus 8.8 GPa, Young's modulus 21.9 GPa, Poisson's ratio 0.25."]}, "run_times": {"this_calculation": ["Our DFT code, r²SCAN relaxation in a fixed cell for the elastic constants, 2 runs (6 atoms, 6×6×6 k-mesh, 3 steps): 7 to 8 s each on 4 vCPUs (Intel Xeon)."]}}